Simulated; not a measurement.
{"material": "Al0.75Sc0.25N with Si on 18.8% of the cation sites and compensating vacancies on 6.25% of the cation sites, stress-free", "wanted": "its permittivity, stiffness and piezoelectric constants", "series": ["Wurtzites with 9 Si on cation sites and 3 cation vacancies, in a cell of 48 formula units, stress-free: the host changes", "Al0.75Sc0.25N with 9 X on cation sites and 3 cation vacancies, in a cell of 48 formula units, stress-free: the element X changes", "Al0.75Sc0.25N with 3n Si on cation sites and n cation vacancies, in a cell of 48 formula units, stress-free: the number n changes"], "method": "Plane-wave PAW DFT in our DFT code, at 0 K, in a neutral periodic cell of 48 formula units, Al24Sc12Si9N48, with a smooth cutoff centred at 570 eV (510 in HSE06). Structures were searched with the learned potential PET-MAD, and relaxed on the forces of r²SCAN+rVV10. The cations are in one fixed quasi-random arrangement. Vacancies and guest anions are on the lowest sites that a search of the stress-free phase found. The cell's a and c are relaxed, and it keeps its hexagonal shape. Values in r²SCAN, PBEsol, LDA and HSE06 are each relaxed again in that functional, on its own lattice. Gaps are between the last filled and the first empty level on four k-points that include Γ, after a search for lower electronic states. Optical permittivities and Born charges are by perturbation theory, on k-points that our DFT code refines. The ions' harmonic response, the stiffness and the Berry phases are by finite differences on the k-point (¼, ¼, ¼), and in HSE06 on those four points.", "definitions": "Permittivities are relative and at fixed strain, stiffnesses are at fixed field, and piezoelectric constants are the proper ones. All are those of one domain, with no part from moving walls, hopping defects or a change of phase. Axis 3 is c, from a cation to the anion that it bonds along c, and the tensors are averaged about it. d33f = e33/C33 and e31f = e31 − e33·C13/C33 are a clamped film's, kt² = e33²/(e33² + ε₀·ε33·C33), and the sound speed is the longitudinal one at open circuit. The effective polar frequency is that at which one vibration with all the Born charges' strength would give the ions' part of the permittivity. The shifts are means along axis 3, for a field or a strain along it, and linearity is tested only there. Coordinations are Hoppe's effective ones.", "known_errors": ["Mean errors of r²SCAN+rVV10 against measurements at room temperature, with marks that were set beforehand: undoped wurtzites' stiffness, 5% on 15 values (mark 10%); undoped wurtzites' piezoelectric constants, 17% on 6 values (mark 20%); undoped wurtzites' static permittivity, 8% on 5 values (mark 15%); AlScN's stiffness, 5% on 14 values (mark 10%) and 8% on 6 changes with doping (mark 50%); AlScN's piezoelectric constants e, 10% on 11 values (mark 20%) and 22% on 2 changes with doping (mark 50%); AlScN's piezoelectric constants d, 13% on 7 values (mark 30%); d33 in wurtzite alloys other than AlScN, 57% on 4 values (mark 30%), which misses; their gain in d33, 37% on 6 changes with doping (mark 50%); AlN alloys' coupling, 36% on 7 values (mark 30%) and 65% on 2 changes with doping (mark 50%), which misses; AlN alloys' sound speed, 6% on 5 values (mark 7%) and 20% on 3 changes with doping (mark 50%); AlN alloys' static permittivity, 19% on 8 values (mark 20%); wurtzites' optical permittivity, 12% on 11 values (mark 10%) and 37% on 5 changes with doping (mark 50%), which misses.", "For AlN and its alloys alone, the sizes were off by these amounts: static permittivity −35 to +15% (9 values); constants e −13 to +24% (14 values); constants d −22 to +28% (9 values); coupling −4 to +94% (7 values); stiffness −16 to +14% (19 values); optical permittivity −6 to −3% (3 values).", "Most alloys' measured values are films' or resonators', and laboratories differ by up to about half, so that error may not all be the method's. Strained films, GaN's piezoelectric constants and hosts other than AlN, GaN and ZnO weren't checked against measurements.", "Against denser k-meshes, in three alloys, the semilocal permittivities, stiffnesses and e33 moved by 0.2% at most, and the shears' e by under 2%.", "In 8 polar cells VASP, along our DFT code's patterns of shifts, differed on average by 12.6% in the ions' part of ε33, 1.2% in e33 and 0.3% in C33.", "In 12 nitride alloys, the standard deviation between two or three quasi-random arrangements was 0 to 8% in e33, 1 to 12% in d33f and 0 to 5% in ε33."], "phases": {"wurtzite": {"static_permittivity_33": {"r²SCAN+rVV10": 16.29, "r²SCAN": 16.55, "PBEsol": 17.03, "LDA": 16.63, "HSE06": 16.06}, "static_permittivity_11": {"r²SCAN+rVV10": 9.43, "r²SCAN": 9.45, "PBEsol": 10.02, "LDA": 9.84, "HSE06": 9.22}, "optical_permittivity_33": {"r²SCAN+rVV10": 5.08, "r²SCAN": 5.05, "PBEsol": 5.58, "LDA": 5.53, "HSE06": 4.83}, "optical_permittivity_11": {"r²SCAN+rVV10": 4.86, "r²SCAN": 4.84, "PBEsol": 5.29, "LDA": 5.25, "HSE06": 4.64}, "e33_C_per_m2": {"r²SCAN+rVV10": 2.73, "r²SCAN": 2.67, "PBEsol": 2.95, "LDA": 3.06, "HSE06": 2.74}, "e31_C_per_m2": {"r²SCAN+rVV10": -0.7, "r²SCAN": -0.68, "PBEsol": -0.65, "LDA": -0.68, "HSE06": -0.66}, "e15_C_per_m2": {"r²SCAN+rVV10": -0.19, "r²SCAN": -0.18, "PBEsol": -0.2, "LDA": -0.22, "HSE06": -0.19}, "d33_pm_per_V": {"r²SCAN+rVV10": 20.2, "r²SCAN": 19.7, "PBEsol": 25.9, "LDA": 26.3, "HSE06": 20.7}, "d31_pm_per_V": {"r²SCAN+rVV10": -6.5, "r²SCAN": -6.3, "PBEsol": -8.1, "LDA": -8.2, "HSE06": -6.5}, "d15_pm_per_V": {"r²SCAN+rVV10": -1.8, "r²SCAN": -1.7, "PBEsol": -2.1, "LDA": -2.1, "HSE06": -1.7}, "d33f_pm_per_V": {"r²SCAN+rVV10": 13.1, "r²SCAN": 12.91, "PBEsol": 16.11, "LDA": 16.08, "HSE06": 13.47}, "e31f_C_per_m2": {"r²SCAN+rVV10": -2.18, "r²SCAN": -2.11, "PBEsol": -2.44, "LDA": -2.57, "HSE06": -2.18}, "thickness_coupling_kt2_percent": {"r²SCAN+rVV10": 19.9, "r²SCAN": 19.0, "PBEsol": 24.0, "LDA": 25.0, "HSE06": 20.6}, "C33_GPa": {"r²SCAN+rVV10": 209, "r²SCAN": 206, "PBEsol": 183, "LDA": 190, "HSE06": 203}, "C11_GPa": {"r²SCAN+rVV10": 311, "r²SCAN": 310, "PBEsol": 292, "LDA": 306, "HSE06": 314}, "C12_GPa": {"r²SCAN+rVV10": 146, "r²SCAN": 142, "PBEsol": 142, "LDA": 151, "HSE06": 144}, "C13_GPa": {"r²SCAN+rVV10": 113, "r²SCAN": 110, "PBEsol": 111, "LDA": 117, "HSE06": 113}, "C44_GPa": {"r²SCAN+rVV10": 105, "r²SCAN": 105, "PBEsol": 99, "LDA": 103, "HSE06": 107}, "sound_speed_along_c_km_per_s": {"r²SCAN+rVV10": 8.82, "r²SCAN": 8.75, "PBEsol": 8.49, "LDA": 8.6, "HSE06": 8.75}, "gap_eV": {"r²SCAN+rVV10": 2.9, "r²SCAN": 2.93, "PBEsol": 2.5, "LDA": 2.45, "HSE06": 3.85}, "lattice_constants_A": {"r²SCAN+rVV10": [3.224, 4.845], "r²SCAN": [3.228, 4.863], "PBEsol": [3.233, 4.826], "LDA": [3.21, 4.777], "HSE06": [3.227, 4.844]}, "what_explains_them_in_r²SCAN+rVV10": {"c_over_a": 1.503, "mean_u": 0.4066, "least_and_most_buckling_of_a_column_A": [-0.04, 0.66], "volume_per_cation_site_A3": 21.81, "density_g_per_cm3": 3.35, "by_element": {"Al": {"coordination": 3.9, "bond_A": 1.896, "bader_charge_e": 2.5, "born_charge_11_33_e": [2.64, 2.79], "shift_against_N_pm_per_MV_per_cm": 0.42, "shift_against_N_pm_per_percent_of_strain": 1.21}, "Si": {"coordination": 3.8, "bond_A": 1.759, "bader_charge_e": 3.15, "born_charge_11_33_e": [3.29, 3.34], "shift_against_N_pm_per_MV_per_cm": 0.24, "shift_against_N_pm_per_percent_of_strain": 0.7}, "Sc": {"coordination": 4.1, "bond_A": 2.088, "bader_charge_e": 1.9, "born_charge_11_33_e": [3.06, 3.39], "shift_against_N_pm_per_MV_per_cm": 0.69, "shift_against_N_pm_per_percent_of_strain": 2.42}, "N": {"coordination": 3.3, "bond_A": 1.878, "bader_charge_e": -2.31, "born_charge_11_33_e": [-2.7, -2.87]}}, "largest_shear_stress_that_the_held_shape_leaves_GPa": 3.0, "vacancies'_and_guest_anions'_sites": [{"what": "cation vacancy", "bonded_sites": ["N", "N", "N", "N"], "nearest_dopant_A": 3.1, "nearest_vacancy_A": 7.4}, {"what": "cation vacancy", "bonded_sites": ["N", "N", "N", "N"], "nearest_dopant_A": 3.1, "nearest_vacancy_A": 5.6}, {"what": "cation vacancy", "bonded_sites": ["N", "N", "N", "N"], "nearest_dopant_A": 3.1, "nearest_vacancy_A": 5.6}], "effective_polar_frequency_11_33_per_cm": [626, 422], "ions'_part_of_the_permittivity_33": {"linear": 11.2, "between fields of ±1 MV/cm": 11.2}, "with_the_ions_clamped": {"e33_C_per_m2": -0.41, "C33_GPa": 400}, "ions'_part_of_e33_C_per_m2": {"linear": 3.14, "between strains of ±0.5%": 3.15}}}}, "changes": {"from": "AlN with Sc on 25% of the cation sites, stress-free", "the wurtzite phase's static permittivity along c": {"r²SCAN+rVV10": 4.32, "r²SCAN": 4.57, "PBEsol": 4.23, "LDA": 4.05, "HSE06": 4.2, "methods_agree_on_the_sign": "yes"}, "the wurtzite phase's e33, in C/m²": {"r²SCAN+rVV10": 0.48, "r²SCAN": 0.5, "PBEsol": 0.59, "LDA": 0.57, "HSE06": 0.47, "methods_agree_on_the_sign": "yes"}, "the wurtzite phase's d33 with its plane clamped, in pm/V": {"r²SCAN+rVV10": 4.04, "r²SCAN": 4.25, "PBEsol": 5.56, "LDA": 5.24, "HSE06": 4.27, "methods_agree_on_the_sign": "yes"}, "the wurtzite phase's thickness coupling kt², in %": {"r²SCAN+rVV10": 3.8, "r²SCAN": 4.0, "PBEsol": 6.0, "LDA": 5.5, "HSE06": 4.0, "methods_agree_on_the_sign": "yes"}, "the wurtzite phase's C33, in GPa": {"r²SCAN+rVV10": -39, "r²SCAN": -45, "PBEsol": -41, "LDA": -40, "HSE06": -43, "methods_agree_on_the_sign": "yes"}}, "r²SCAN+rVV10_structure_of_the_wurtzite_phase": {"cell_A": [[9.673, 0.0, 0.0], [0.0, 11.169, 0.0], [0.0, 0.0, 9.689]], "fractional_positions": {"Al": "0.9968 0.0037 0.0061; 0.1661 0.2493 0.0016; 0.9989 0.1679 0.2544; 0.1629 0.4137 0.2460; 0.9946 0.0056 0.5070; 0.9931 0.1706 0.7573; 0.1550 0.9210 0.2593; 0.9943 0.4993 0.4721; 0.1492 0.7575 0.5124; 0.9933 0.6572 0.7594; 0.1595 0.9194 0.7559; 0.3310 0.1751 0.2733; 0.5074 0.4055 0.2695; 0.3352 0.4958 0.0015; 0.4983 0.7454 0.9868; 0.5098 0.9193 0.2693; 0.5070 0.9055 0.7349; 0.8363 0.2477 0.0032; 0.6686 0.1615 0.2658; 0.8324 0.2546 0.5020; 0.8446 0.7440 0.0057; 0.8361 0.9192 0.2589; 0.6869 0.5093 0.5009; 0.8432 0.9165 0.7548", "Si": "0.1478 0.2528 0.5071; 0.1580 0.4140 0.7629; 0.0003 0.6784 0.2640; 0.6770 0.0039 0.5082; 0.6775 0.1677 0.7555; 0.8390 0.4218 0.7673; 0.6597 0.4978 0.9964; 0.8284 0.7514 0.5093; 0.6795 0.6669 0.7581", "Sc": "0.1544 0.7421 0.9877; 0.3344 0.9974 0.0046; 0.5029 0.2547 0.9808; 0.3332 0.9929 0.4847; 0.3337 0.1652 0.7207; 0.5092 0.4142 0.7076; 0.3288 0.6731 0.2558; 0.3239 0.4909 0.4778; 0.3363 0.6668 0.7183; 0.6705 0.9902 0.9986; 0.8424 0.4220 0.2269; 0.6627 0.6714 0.2502", "N": "0.9950 0.0052 0.2032; 0.1623 0.2487 0.1965; 0.0002 0.1715 0.4538; 0.1419 0.3950 0.4412; 0.9971 0.0088 0.6998; 0.1380 0.2659 0.6904; 0.9986 0.1695 0.9484; 0.1844 0.4044 0.9374; 0.0171 0.5267 0.2481; 0.1427 0.7587 0.2089; 0.9842 0.6809 0.4539; 0.1401 0.9138 0.4508; 0.9969 0.4875 0.7037; 0.1424 0.7560 0.7084; 0.9834 0.6579 0.9422; 0.1526 0.9258 0.9481; 0.3317 0.0017 0.2338; 0.5029 0.2428 0.2118; 0.2965 0.1768 0.4709; 0.5233 0.4360 0.4636; 0.3335 0.9788 0.7010; 0.5254 0.2372 0.7321; 0.3221 0.1686 0.9393; 0.5080 0.4382 0.9353; 0.3368 0.4827 0.2108; 0.4980 0.7690 0.1850; 0.3019 0.6701 0.4687; 0.5312 0.9339 0.4604; 0.3047 0.4797 0.6926; 0.5325 0.7388 0.7208; 0.3401 0.6561 0.9529; 0.5027 0.9042 0.9298; 0.6721 0.9973 0.2084; 0.8330 0.2393 0.1949; 0.7044 0.1447 0.4522; 0.8324 0.4130 0.4445; 0.6817 0.0104 0.6963; 0.8263 0.2617 0.7039; 0.6898 0.1620 0.9329; 0.8037 0.4099 0.9439; 0.6520 0.4942 0.1762; 0.8527 0.7553 0.2014; 0.7009 0.6658 0.4503; 0.8292 0.9094 0.4622; 0.7055 0.5157 0.7011; 0.8289 0.7490 0.6945; 0.6769 0.6556 0.9473; 0.8478 0.9052 0.9450"}}, "run_times": ["one phase's search with PET-MAD, and its r²SCAN+rVV10 relaxations in our DFT code, 2 runs (93 atoms): 560 to 2,350 s each on 8 vCPUs (AMD EPYC).", "r²SCAN+rVV10 relaxations and responses to fields and strains, for 1 phase, in our DFT code (93 atoms): 816 s on 16 vCPUs (AMD EPYC).", "the phases relaxed again in r²SCAN, in our DFT code, with steps from PET-MAD (93 atoms): 65 s on 8 vCPUs (AMD EPYC).", "r²SCAN relaxations and responses to fields and strains, for 1 phase, in our DFT code (93 atoms): 633 s on 16 vCPUs (AMD EPYC).", "the phases relaxed again in PBEsol, in our DFT code, with steps from PET-MAD (93 atoms): 51 s on 8 vCPUs (AMD EPYC).", "PBEsol relaxations and responses to fields and strains, for 1 phase, in our DFT code (93 atoms): 457 s on 16 vCPUs (AMD EPYC).", "the phases relaxed again in LDA, in our DFT code, with steps from PET-MAD (93 atoms): 74 s on 8 vCPUs (AMD EPYC).", "LDA relaxations and responses to fields and strains, for 1 phase, in our DFT code (93 atoms): 423 s on 16 vCPUs (AMD EPYC).", "HSE06 relaxations and responses to fields and strains, for 1 phase, in our DFT code (93 atoms): 128 s on one H200."]}